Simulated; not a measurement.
{"formula": "La6Co2Pt", "space_group": "P-31m", "property": "orbital make-up of the electronic states", "method": {"name": "r²SCAN+rVV10, with Löwdin's projections of the states", "program": "our DFT code", "known_error": "In our tests on 61 crystals, our DFT code and VASP agreed within 0.05 eV on a centre and 1 point on a share nine times in ten, but another choice of orbitals often changes a share by 10 to 60% of itself, and typically moves a centre by 0.1 eV, or by 0.3 for an early metal's d and 0.7 for a metal's p."}, "notes": ["Our DFT code projects the states on free atoms' orbitals, made orthogonal by Löwdin's method, and our own script averages over energy, so counts and shares are approximate.", "A shell's centre is the mean energy of the middle 80% of its filled states, over all its element's atoms, and its marks are the means around their 10% and 90% points. Its count includes its share of the bonds, so a formally empty shell has one too.", "Energies are from the Fermi level, and states are counted down to −12 eV, or −17 for La 5d. A shell may have gaps between its marks, so its centre is a mean and needn't be a level. Weight in a distant band can pull a mark far out, and the centre too.", "Densities of states are of both spins, and are converged to about 5%, except beside narrow peaks and in dips. Those at the Fermi level are averaged over about 0.1 eV, so beside a steep edge they take in its tail.", "The rest of the states lies in shells that aren't named, such as most elements' outer s, or in no orbital, as between the atoms. Most metals' empty p shells aren't projected on, so their neighbours' counts and shares take in part of that weight.", "The d shell of La is wide enough to take in part of the neighbours' states, so its weight in the filled states and at the Fermi level can be too high.", "The f shell of La is empty in the free atom, so its count is mixed in from other states, and its weight in the filled states and at the Fermi level depends much on the projection.", "These states are calculated without spin–orbit coupling, which would split Pt 5d.", "The remaining notes are on the crystal's structure and ground state.", "r²SCAN puts the magnetic metals Cr, Fe and Co too low in energy beside many of their compounds, so one that has been made can seem unstable, most of all where that element is among its competing phases."], "structure": {"cell": {"a": 7.087, "c": 6.658}, "sites": [["La", "6k", 0.3513, 0, 0.226], ["Co", "2c", "1/3", "2/3", 0], ["Pt", "1a", 0, 0, 0]], "relaxed_in": "r²SCAN+rVV10", "starting_structure": "a calculated one from the Alexandria database"}, "values": {"filled_shells": {"La 5d": {"electrons_per_atom": 2.2, "centre_eV": -1.68, "lower_mark_eV": -3.6, "upper_mark_eV": -0.2}, "La 4f": {"electrons_per_atom": 0.2, "centre_eV": -1.67, "lower_mark_eV": -3.8, "upper_mark_eV": -0.2}, "Co 3d": {"electrons_per_atom": 8.0, "centre_eV": -1.75, "lower_mark_eV": -2.2, "upper_mark_eV": -1.4}, "Pt 5d": {"electrons_per_atom": 8.8, "centre_eV": -4.05, "lower_mark_eV": -4.2, "upper_mark_eV": -3.6}}, "states_at_the_fermi_level_per_eV_per_atom": 0.91, "mean_states_per_eV_per_atom_in_ranges_from_the_fermi_level": {"−1.5 to 0 eV": 0.79, "−0.3 to 0 eV": 0.89, "0 to 0.3 eV": 1.04, "0 to 1.5 eV": 1.62}, "shares_at_the_fermi_level_percent": {"La 5d": 71, "La 4f": 6, "Co 3d": 6, "Pt 5d": 1, "the rest": 17}, "states_at_the_fermi_level_per_eV_per_atom_of_its_element": {"La 5d": 0.97, "La 4f": 0.078, "Co 3d": 0.23, "Pt 5d": 0.053}}, "ground_state": {"method": "r²SCAN+rVV10", "program": "our DFT code", "energy_above_hull_meV_per_atom": 133, "magnetic_order": "none"}, "notes_on_the_results": {"notes": ["Within 1.5 eV of the Fermi level the density of states, per eV and atom and averaged over about 0.1 eV, is highest (3.50) at the lower end of that range. Within 1.5 eV of the Fermi level it is lowest (0.43) at −0.70 eV."]}, "run_times": {"this_property": ["Our DFT code, r²SCAN+rVV10 single point with density of states (9 atoms, 6×6×6 k-mesh, 1,210-point k-mesh for the density of states): 21 s on 16 vCPUs (AMD EPYC)."]}}